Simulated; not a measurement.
{"formula": "Fe5Pt6Al", "space_group": "Cmmm", "property": "magnetic ground state among collinear orders", "method": {"name": "r²SCAN", "program": "dft", "known_error": "On metals of V to Ni other than oxides and halides in our tests, it told rightly whether a magnet has a net moment or is an antiferromagnet in 82 of 96, made strong magnets' net moments 14% too large on average, and gave moments to 13 of 22 that have no magnetic order. Its competing phases and elements may have used any of our builds. Put on one zero, their energies agreed within 0.13 meV per atom in nine of ten, but about one magnetic run in fifty ended in another state."}, "notes": ["The moments are spins alone, and a site's is that within a sphere whose radius is about 0.4 of its atom's shortest bond.", "A label such as Fe1 counts that element's sites, in the structure's order.", "The values with spin–orbit coupling rest on a further run, with no atom moved and the spins started along c. All the others leave it out.", "Moments that are too large can reverse the polarisation's sign, as they do in iron.", "r²SCAN puts the magnetic metals Cr, Fe and Co too low in energy beside many of their compounds, so one that has been made can seem unstable, most of all where that element is among its competing phases.", "In our tests r²SCAN made most magnetic metals' net moments too large, a few by over half. A weak moment can be several times too large, and even a large one may not be real."], "caution": "Some of these results are doubtful; see the notes after them.", "structure": {"cell": {"a": 3.899, "b": 11.724, "c": 7.337}, "sites": [["Fe", "2a", 0, 0, 0], ["Fe", "4i", 0, 0.3369, 0], ["Fe", "4j", 0, 0.3238, 0.5], ["Pt", "4l", 0, 0.5, 0.264], ["Pt", "8n", 0, 0.1667, 0.246], ["Al", "2d", 0, 0, 0.5]], "relaxed_in": "r²SCAN", "starting_structure": "a calculated one from the Alexandria database"}, "values": {"magnetic_order": "ferromagnetic", "kind_of_order_is_decided_in_this_method": true, "net_moment_μB_per_formula_unit": 17.77, "magnetisation_T": 1.24, "site_moments_μB": {"Fe1": 3.28, "Fe2": 3.32, "Fe3": 3.22, "Pt1": 0.32, "Pt2": 0.36, "Al": -0.05}, "spin_polarisation_at_fermi_level_percent": -51, "with_spin_orbit": {"sizes_of_spin_moments_μB": {"Fe": 3.25, "Pt": 0.32}, "net_spin_moment_μB_per_formula_unit": 17.47}, "without_it_on_the_same_k_points": {"sizes_of_spin_moments_μB": {"Fe": 3.25, "Pt": 0.33}, "net_spin_moment_μB_per_formula_unit": 17.48}, "list_of_orders": [{"order": "parallel spins", "energy_meV_per_magnetic_atom": 0}, {"order": "spins opposed in none of the Fe3–Fe3 pairs at 2.60 Å, none of the Fe2–Fe2 pairs at 2.82 Å, all of the Fe2–Fe3 pairs at 3.68 Å and none of the Fe1–Fe1 pairs at 7.35 Å", "energy_meV_per_magnetic_atom": 28}, {"order": "spins opposed in none of the Fe3–Fe3 pairs at 2.60 Å, none of the Fe2–Fe2 pairs at 2.82 Å, half of the Fe2–Fe3 pairs at 3.68 Å and all of the Fe1–Fe1 pairs at 7.35 Å", "energy_meV_per_magnetic_atom": 30}, {"order": "spins opposed in all of the Fe3–Fe3 pairs at 2.60 Å, none of the Fe2–Fe2 pairs at 2.82 Å, half of the Fe2–Fe3 pairs at 3.68 Å and none of the Fe1–Fe1 pairs at 7.35 Å", "energy_meV_per_magnetic_atom": 87}]}, "ground_state": {"method": "r²SCAN", "program": "dft", "energy_above_hull_meV_per_atom": 6}, "notes_on_the_results": {"notes": ["By their coarse meshes of k-points, the list's energies can be several meV off.", "The polarisation is averaged over about 0.1 eV, and is negative since it favours the minority spin.", "This is the lowest state found from 28 collinear starts. The list's distances and energies, per Fe, are from rougher runs with fewer k-points, on the structure relaxed from parallel spins. With the two compared states relaxed and with the full k-points, the best other state lies 23 meV per Fe higher. The list leaves out further states, from +59 up."]}}